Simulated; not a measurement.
{"formula": "LiGdSe2", "space_group": "R-3m", "property": "orbital make-up of the electronic states", "method": {"name": "r²SCAN, with Löwdin's projections of the states", "program": "our DFT code", "known_error": "In our tests on 61 crystals, our DFT code and VASP agreed within 0.05 eV on a centre and 1 point on a share nine times in ten, but another choice of orbitals often changes a share by 10 to 60% of itself, and typically moves a centre by 0.1 eV, or by 0.3 for an early metal's d and 0.7 for a metal's p."}, "notes": ["Our DFT code projects the states on free atoms' orbitals, made orthogonal by Löwdin's method, and our own script averages over energy, so counts and shares are approximate.", "A shell's centre is the mean energy of the middle 80% of its filled states, over all its element's atoms, and its marks are the means around their 10% and 90% points. Its count includes its share of the bonds, so a formally empty shell has one too.", "r²SCAN puts Gd's filled 4f states about 3 eV too high, and its empty ones too low.", "Energies are from the valence-band top, and states are counted down to −12 eV, or −17 for Gd 5d and Se 4p. A shell may have gaps between its marks, so its centre is a mean and needn't be a level. Weight in a distant band can pull a mark far out, and the centre too.", "The shares of the highest filled and the lowest empty state are means over any states that are degenerate with them. Those within 0.3 eV can differ, since a flatter band nearby can outweigh that state.", "The rest of the states lies in shells that aren't named, such as most elements' outer s, or in no orbital, as between the atoms. Most metals' empty p shells aren't projected on, so their neighbours' counts and shares take in part of that weight.", "The d shell of Gd is wide enough to take in part of the neighbours' states, so its weight in the filled states can be too high.", "These states are calculated without spin–orbit coupling, which would split Gd 4f and Se 4p.", "The remaining notes are on the crystal's structure and ground state.", "The gap in r²SCAN is typically 20 to 30% too narrow, by our tests.", "r²SCAN can choose the wrong magnetic order, or give one to a crystal that really has none."], "caution": "The crystal's structure or ground state is in some doubt; see the notes after the results.", "structure": {"cell": {"a": 4.107, "c": 19.494}, "sites": [["Li", "3a", 0, 0, 0], ["Gd", "3b", 0, 0, 0.5], ["Se", "6c", 0, 0, 0.2511]], "relaxed_in": "r²SCAN", "starting_structure": "a calculated one from the Materials Project"}, "values": {"filled_shells": {"Gd 5d": {"electrons_per_atom": 1.8, "centre_eV": null, "lower_mark_eV": null, "upper_mark_eV": -1.1}, "Gd 4f": {"electrons_per_atom": 7.1, "centre_eV": -4.46, "lower_mark_eV": -4.5, "upper_mark_eV": -4.4}, "Se 4p": {"electrons_per_atom": 4.8, "centre_eV": -1.78, "lower_mark_eV": -3.0, "upper_mark_eV": -0.7}}, "shares_within_0.3_eV_of_the_valence_band_top_percent": {"Se 4p": 92, "Gd 4f": 4, "Gd 5d": 2, "the rest": 2}, "shares_within_0.3_eV_of_the_conduction_band_bottom_percent": {"Gd 5d": 71, "Gd 4f": 14, "Se 4p": 8, "the rest": 7}, "shares_of_the_highest_filled_state_percent": {"Se 4p": 91, "Gd 4f": 6, "the rest": 3}, "shares_of_the_lowest_empty_state_percent": {"Gd 5d": 84, "Se 4p": 8, "the rest": 7}}, "ground_state": {"method": "r²SCAN", "program": "our DFT code", "energy_above_hull_meV_per_atom": 0, "magnetic_order": "antiferromagnetic"}, "notes_on_the_results": {"notes": ["Part of Gd 5d lies far down, among the s bands, which pull its lower mark down to −11.0 eV, and can pull its centre too, which comes out at −2.91 eV, so neither is given as a value.", "The remaining notes are on the crystal's structure and ground state.", "Learned potentials relaxed some other structures of this formula and put them higher, and DFT didn't calculate them, so one may still be lower."]}, "run_times": {"this_property": ["Our DFT code, r²SCAN single point with density of states (16 atoms, 4×4×4 k-mesh, 576-point k-mesh for the density of states, spin-polarised): 61 s on 16 vCPUs (AMD EPYC)."]}}